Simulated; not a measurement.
{"formula": "Cs2CoSiO4", "space_group": "Cmc2_1", "property": "phonon spectrum", "method": {"name": "harmonic phonons by finite displacements in r²SCAN+U", "program": "The DFT code for the forces and phonopy 4.13 for the interpolation, with our own scripts for the force constants and sums", "known_error": "In our tests of r²SCAN on magnetic insulators, mostly with a U, the highest optical frequency at Γ, without any longitudinal shift, was typically 1% from the measured one and at worst 35% (17 crystals), and the entropy, which lacks the spins' part, up to 22% too low (4)."}, "notes": ["The force constants are from frozen waves at 8 distinct wavevectors, on a superlattice that is at least 11 Å across.", "Its magnetic state has less symmetry than its space group, as has any distortion that comes with it, which can split modes, and where it makes two kinds of one named point, the softer is listed.", "The LO–TO splitting is from Born charges and ε∞ found by perturbation theory with PBEsol+U, on the crystal as relaxed in PBEsol+U, with a U of 3.32 eV on Co, so the longitudinal modes and the highest frequency are less sure than the rest.", "The optical frequencies at Γ are without the shift of the longitudinal modes.", "The sums over the modes are given whether or not the crystal survives to each temperature, and leave out anharmonicity, thermal expansion and the spins' part.", "An instability between the calculated wavevectors could be missed, as could a weak one to a uniform strain.", "The Debye temperature is that of a Debye spectrum with the same mean frequency, and can lie far from the usual one, which rests on the sound waves.", "The dispersion's lines are in the reciprocal axes of the conventional cell, and run from Γ up to the wave that doubles the primitive cell. A point with * is interpolated, which is least sure for the lowest branches, and can make a real mode imaginary. At ζ = 0 the longitudinal modes have their shift for that direction. The moments make some equivalent directions unlike. Each line is only one of those, and its indices don't say which.", "Wavevectors q are in the reciprocal axes of the conventional cell. After ≡ comes the shortest equivalent one.", "The remaining notes are on the crystal's structure and ground state.", "In our tests on oxides, the gap in r²SCAN with a U missed measured ones by 0.5 eV on average, and was about as often too wide as too narrow.", "r²SCAN+U can choose the wrong magnetic order, or give one to a crystal that really has none."], "structure": {"cell": {"a": 5.84, "b": 12.488, "c": 8.148}, "sites": [["Cs", "4a", 0, 0.0742, 0], ["Cs", "4a", 0, 0.4068, 0.8536], ["Co", "4a", 0, 0.2069, 0.5788], ["Si", "4a", 0, 0.3025, 0.2929], ["O", "4a", 0, 0.1731, 0.3347], ["O", "4a", 0, 0.3554, 0.479], ["O", "8b", 0.2277, 0.3408, 0.1925]], "relaxed_in": "r²SCAN+U (U = 2.3 eV on Co)", "starting_structure": "a measured one from the Crystallography Open Database"}, "values": {"has_imaginary_modes": false, "highest_frequency_cm-1": 974, "optical_frequencies_at_gamma_cm-1": [49, 52, 58, 62, 68, 74, 76, 80, 86, 90, 90, 91, 92, 122, 128, 130, 144, 152, 163, 169, 220, 266, 266, 269, 277, 303, 313, 351, 355, 441, 445, 484, 495, 505, 508, 554, 556, 824, 824, 830, 838, 893, 895, 912, 968], "highest_longitudinal_frequency_at_gamma_cm-1": 972, "frequencies_at_zone_boundary_cm-1": {"q = (1, 0, 0) ≡ (0, 1, 0)": [20, 42, 43, 51, 56, 60, 64, 64, 74, 76, 77, 84, 85, 95, 97, 99, 127, 128, 128, 144, 152, 167, 169, 219, 266, 268, 277, 279, 300, 312, 352, 354, 435, 450, 487, 501, 504, 508, 557, 563, 825, 826, 833, 866, 893, 895, 914, 969], "q = (0, 0, 1/2)": [32, 32, 32, 32, 54, 54, 69, 69, 72, 72, 76, 76, 89, 89, 94, 94, 123, 123, 138, 138, 163, 163, 201, 201, 271, 271, 285, 285, 307, 307, 353, 353, 445, 445, 501, 501, 506, 506, 562, 562, 825, 825, 839, 839, 894, 894, 963, 963], "q = (1/2, 1/2, 0)": [47, 48, 51, 51, 54, 57, 59, 60, 74, 79, 85, 86, 88, 91, 108, 108, 132, 132, 157, 158, 175, 179, 233, 234, 241, 241, 286, 286, 297, 301, 372, 377, 434, 438, 486, 488, 506, 512, 551, 556, 825, 825, 832, 834, 904, 904, 961, 971], "q = (1/2, 1/2, 1/2)": [49, 49, 52, 52, 59, 59, 62, 62, 75, 75, 86, 86, 97, 97, 110, 110, 128, 128, 156, 156, 174, 174, 234, 234, 246, 246, 287, 287, 296, 296, 370, 370, 435, 435, 488, 488, 511, 511, 554, 554, 825, 825, 834, 834, 905, 905, 963, 963], "q = (1, 0, 1/2) ≡ (0, 1, 1/2)": [49, 49, 51, 51, 54, 54, 63, 63, 64, 64, 78, 78, 85, 85, 96, 96, 123, 123, 133, 133, 163, 163, 211, 211, 271, 271, 276, 276, 302, 302, 353, 353, 444, 444, 500, 500, 506, 506, 557, 557, 827, 827, 847, 847, 894, 894, 948, 948]}, "dispersion_cm-1": {"(ζ, 0, 0)": {"ζ = 0": [0, 0, 0, 49, 52, 58, 62, 68, 74, 76, 80, 86, 90, 90, 91, 106, 122, 128, 130, 152, 153, 163, 169, 220, 266, 266, 269, 295, 303, 313, 355, 382, 441, 445, 484, 495, 507, 508, 554, 556, 824, 824, 830, 838, 895, 912, 965, 968], "ζ = 1/2*": [43, 48, 49, 51, 53, 57, 63, 63, 75, 77, 83, 86, 89, 90, 106, 111, 129, 134, 156, 159, 175, 180, 232, 234, 241, 241, 285, 287, 298, 300, 373, 376, 434, 438, 487, 487, 508, 510, 551, 557, 824, 825, 830, 836, 903, 905, 959, 974], "ζ = 1": [20, 42, 43, 51, 56, 60, 64, 64, 74, 76, 77, 84, 85, 95, 97, 99, 127, 128, 128, 144, 152, 167, 169, 219, 266, 268, 277, 279, 300, 312, 352, 354, 435, 450, 487, 501, 504, 508, 557, 563, 825, 826, 833, 866, 893, 895, 914, 969]}, "(0, ζ, 0)": {"ζ = 0": [0, 0, 0, 49, 52, 58, 62, 68, 76, 77, 80, 86, 90, 91, 92, 120, 122, 128, 130, 144, 156, 163, 169, 221, 266, 266, 277, 281, 303, 313, 351, 355, 442, 445, 484, 505, 505, 508, 554, 565, 824, 827, 830, 864, 893, 895, 912, 972], "ζ = 1/2*": [14, 23, 39, 53, 54, 57, 61, 61, 72, 75, 80, 85, 87, 93, 97, 111, 125, 128, 129, 144, 155, 165, 169, 220, 266, 267, 277, 280, 301, 312, 352, 355, 437, 449, 486, 503, 504, 508, 556, 564, 824, 826, 832, 865, 893, 895, 913, 970], "ζ = 1": [20, 42, 43, 51, 56, 60, 64, 64, 74, 76, 77, 84, 85, 95, 97, 99, 127, 128, 128, 144, 152, 167, 169, 219, 266, 268, 277, 279, 300, 312, 352, 354, 435, 450, 487, 501, 504, 508, 557, 563, 825, 826, 833, 866, 893, 895, 914, 969]}, "(0, 0, ζ)": {"ζ = 0": [0, 0, 0, 49, 52, 58, 62, 68, 74, 76, 80, 86, 90, 90, 92, 114, 122, 128, 130, 144, 152, 165, 169, 220, 266, 269, 277, 285, 313, 315, 351, 355, 441, 448, 495, 502, 505, 508, 556, 569, 824, 827, 837, 838, 893, 895, 956, 968], "ζ = 1/4*": [14, 16, 37, 44, 50, 55, 59, 70, 73, 74, 80, 82, 88, 91, 94, 99, 124, 127, 132, 146, 152, 169, 177, 217, 267, 274, 275, 287, 310, 311, 352, 354, 443, 447, 497, 502, 505, 508, 558, 567, 824, 826, 838, 838, 893, 895, 959, 967], "ζ = 1/2": [32, 32, 32, 32, 54, 54, 69, 69, 72, 72, 76, 76, 89, 89, 94, 94, 123, 123, 138, 138, 163, 163, 201, 201, 271, 271, 285, 285, 307, 307, 353, 353, 445, 445, 501, 501, 506, 506, 562, 562, 825, 825, 839, 839, 894, 894, 963, 963]}}, "density_of_states": {"bin_width_cm-1": 50, "percent_of_modes": [6, 24, 11, 6, 4, 9, 2, 4, 4, 4, 5, 4, 0, 0, 0, 0, 8, 2, 4, 3]}, "mean_frequency_cm-1": 331, "mean_frequency_by_element_cm-1": {"Cs": 68, "Co": 208, "Si": 567, "O": 434}, "debye_temperature_of_the_mean_frequency_K": 635, "widest_gap_cm-1": 255, "branch_groups": [{"branches": 30, "range_cm-1": [0, 315], "kinetic_energy_percent": {"Cs": 40, "O": 37, "Co": 17}}, {"branches": 2, "range_cm-1": [351, 382], "kinetic_energy_percent": {"O": 87, "Co": 12}}, {"branches": 2, "range_cm-1": [431, 450], "kinetic_energy_percent": {"O": 72, "Si": 15, "Co": 12}}, {"branches": 4, "range_cm-1": [484, 512], "kinetic_energy_percent": {"O": 72, "Si": 23}}, {"branches": 2, "range_cm-1": [549, 569], "kinetic_energy_percent": {"O": 80, "Si": 18}}, {"branches": 4, "range_cm-1": [824, 866], "kinetic_energy_percent": {"O": 71, "Si": 28}}, {"branches": 4, "range_cm-1": [893, 974], "kinetic_energy_percent": {"O": 64, "Si": 36}}], "zero_point_energy_meV_per_atom": 61.5, "vibrational_free_energy_meV_per_atom": {"50 K": 61, "100 K": 57, "200 K": 40, "298 K": 15, "600 K": -97, "1000 K": -302}, "vibrational_entropy_J_per_K_mol_atoms": {"50 K": 4.6, "100 K": 10.9, "200 K": 20.7, "298 K": 27.8, "600 K": 42.8, "1000 K": 54.9}, "isochoric_heat_capacity_J_per_K_mol_atoms": {"50 K": 7.0, "100 K": 11.5, "200 K": 16.5, "298 K": 19.4, "600 K": 23.0, "1000 K": 24.2}, "isochoric_specific_heat_at_298_K_J_per_g_K": 0.372, "mean_on_site_force_constant_N_per_m": {"Cs": 42, "Co": 208, "Si": 692, "O": 249}, "rms_displacement_along_one_axis_at_298_K_Å": {"Cs": 0.133, "Co": 0.109, "Si": 0.104, "O": 0.131}, "rms_displacement_along_one_axis_at_0_K_Å": {"Cs": 0.046, "Co": 0.046, "Si": 0.046, "O": 0.065}, "rms_displacement_by_axis_at_298_K_Å": {"Cs": {"a": 0.119, "b": 0.144, "c": 0.135}, "Co": {"a": 0.098, "b": 0.122, "c": 0.106}, "Si": {"a": 0.087, "b": 0.121, "c": 0.101}, "O": {"a": 0.12, "b": 0.146, "c": 0.126}}}, "ground_state": {"method": "r²SCAN+U", "program": "dft", "energy_above_hull_meV_per_atom": 0, "magnetic_order": "antiferromagnetic"}, "notes_on_the_results": {"notes": ["The zone's boundary is listed only where a wave doubles the cell. The softest mode there has 64% of its kinetic energy on Cs, 15% on O and 14% on Co, and moves the atoms mostly along c.", "The forces are those of its calculated antiferromagnetic order at 0 K."]}, "run_times": {"this_property": ["r²SCAN+U single point, 222 runs (spin-polarised): from 18 s (32 atoms, 24 k-points) to 78 s (64 atoms, 12 k-points) on 16 vCPUs (AMD EPYC), summing to 2.6 h.", "PBEsol+U single point, 3 runs (32 atoms, spin-polarised): from 17 s (24 k-points) to 32 s (72 k-points) on 16 vCPUs (AMD EPYC), summing to 69 s.", "PBEsol+U search for the lowest filling of the orbitals (32 atoms, 6 k-points, spin-polarised, light settings): 82 s on 4 vCPUs (AMD EPYC).", "PBEsol+U relaxation (32 atoms, 24 k-points, spin-polarised, 6 steps): 38 s on 16 vCPUs (AMD EPYC).", "PBEsol+U single point with band energies, 2 runs (32 atoms, 72 k-points, spin-polarised): 42 s (bands at 27 k-points) and 88 s (bands at 69 k-points) on 16 vCPUs (AMD EPYC).", "PBEsol+U DFPT permittivity and Born charges with their ground state (32 atoms, 24 k-points, further k-points of its own for the field's response, spin-polarised): 1.7 min on 16 vCPUs (AMD EPYC).", "phonopy, phonon spectrum and thermal properties from given force constants (16 atoms): 4 s on 4 vCPUs (AMD EPYC).", "phonopy, phonon density of states from given force constants (16 atoms): 2 s on 4 vCPUs (AMD EPYC).", "phonopy, phonon dispersion from given force constants (16 atoms): 2 s on 4 vCPUs (AMD EPYC).", "Together these used 43 vCPU-hours."]}}